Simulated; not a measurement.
{"what": "the Si 2p and O 1s XPS lines at a defect", "defect": "a dangling bond on Si, backed by three O", "place": "4.3 Å into the amorphous SiO₂ from interface 2, strained Si₀.₇₅Ge₀.₂₅(110) under SiO₂", "stack": "SiO₂ on strained Si₀.₇₅Ge₀.₂₅(110)", "series": ["XPS lines: the dangling bonds of one stack, in a stack of SiO₂ on strained Si₀.₇₅Ge₀.₂₅(110)", "XPS lines: the dangling bond left at site 127 in a stack of SiO₂ on Si(110), and in stacks of the same bonding, by the channel's share of Ge"], "model": "The clean cell has 231 atoms and is 10.9 × 11.5 Å in the plane. It repeats 19 Å of Si₀.₇₅Ge₀.₂₅ and 12 Å of amorphous SiO₂, with no vacuum. In the plane the Si₀.₇₅Ge₀.₂₅ has r²SCAN's lattice constant of Si (a = 5.444 Å). The alloy has its share of Ge in each plane, at random, but its atoms that bond to the film's anions are all Si, and so are those that bear H. Its band edges are those of a 16-atom cell, which in r²SCAN lay within 0.06 eV (about 10% of the gap) of the mean of six random 64-atom ones. The film is one small, fully bonded network of about 2.3 g/cm³, which stands in for the glass. The channel's atoms with one, two and three bonds to O number 10, 1 and 0 at interface 1, and 10, 0 and 0 at interface 2. The cell has the bonds of a model of SiO₂ on Si(110). That is one of 48 networks that were annealed by switching bonds under a model of springs, with six H atoms on chosen sorts of site. The learned potential PET-MAD relaxed the lowest, and r²SCAN chose among eight for a low energy, a clean gap, a small field in the channel and a usual density. The cell was aged until 47 anneals and pushes with PET-MAD proposed nothing that r²SCAN put 0.01 eV lower. r²SCAN then relaxed its atoms and its period. A real interface has many local structures, and this is only one.", "method": "XPS binding energies by ΔSCF in VASP 6.6.1, with plane waves to 420 eV and PAW potentials, in the screened hybrid HSE06, the meta-GGA r²SCAN and the GGA PBEsol, each self-consistent. A binding energy is the total energy with one core electron taken from one atom, less the ground state's, with the atoms held. The valence electrons relax about the hole. The hole is spherical and has no spin, and the other core electrons are frozen, so there are no multiplets, spin–orbit splittings, satellites or widths. The structures were relaxed beforehand in our DFT code's HSE06. The runs have the one k-point (¼, ¼, ¼). The electron leaves the cell, and the hole's periodic images are removed by this study's own solution of Komsa and Pasquarello's model, with the layers' calculated optical permittivities. That leaves a lone hole at its nearest interface, with the thick layer on each side going on for ever, and with any layer of under 8.5 Å between them as it is. No layer has free carriers. The defect has the lowest form that a search found near its site, from starts that were built by rule or proposed by learned potentials. It's named as it was built, and its bonds show what it became. Only a few of the added and near atoms have a hole. Most near ones were picked for a bond to an added atom or for the largest change of their potential in our DFT code, so they aren't typical. Each charge has the spin that a search for lower electronic states found in our DFT code, and keeps it with the hole. Of the charges that stayed at the defect, those given are up to three that HSE06 has lowest as the Fermi level crosses the gap of Si₀.₇₅Ge₀.₂₅, with the one at its top, and the neutral one of a bare O vacancy. None under −4 was tried, and those over +4 only for some impurities and added protons. The defect's own images are removed by that model too, with static permittivities, and its cell is lined up with the clean stack at the far atoms. The PAW files are Ge_d_GW, H, O and Si_GW. VASP's warning from BRMIX comes once, as a charged cell's run starts from neutral atoms' densities, and is harmless there. Where mixing didn't settle, a run went on by direct minimisation, and any error from FEXCP is that first try's.", "known_errors": "Against measurements, this study's HSE06 values (r²SCAN's at metals) were off on average by 0.32 eV (28.4%) in 55 shifts of atoms at interfaces or defects (with the right sign in 50 of the 51 of 0.3 eV or more), 0.33 eV (12.1%) in 16 shifts between layers (with the right sign in 16 of the 16 of 0.3 eV or more) and 0.42 eV (42% of a typical shift of 1 eV) in 38 lines counted from another element's or from a metal's Fermi level. Our marks are 25% with nine right signs in ten for each of the first two groups, and 0.5 eV for the third. By those, the first misses. Without GeO₂'s values, whose miss led us to change Ge's PAW file, the first group was 0.29 eV (26.6%) off, and the first misses. 49 more measured values have no calculated one. A measured peak's assignment to a bonding is itself often inferred, and some were measured on another shell, as Ga's and Ge's 3d. Of the shifts in the first two groups, Si's 36 were 0.20 eV (10.8%) off; O's 12 were 0.50 eV (32.1%) off. As a test of the frozen core, HSE06's shifts between gas molecules were set against all-electron ΔSCF in PySCF: Si 2p was, on average over 5 shifts, 0.26 eV (12%) too large; O 1s was, on average over 15 shifts, 0.02 eV (1%) off. In r²SCAN, a cell of twice the area moved six shifts in three clean stacks by up to 0.04 eV (4% of a shift of 1 eV), and a 4 × 4 mesh of k-points by up to 0.01. A shift between two layers includes this model's interface dipole. Its error can only be judged from the band offsets, which have the functional's own error too. Over this study's defects the size checks average 0.02, 0.03 and 0.07 eV at charges 0, ±1 and ±2 (about 9, 3 and 6% of the initial-state changes), though far-reaching forms have none. At ±3 and ±4, where few have one, the correction for the defect's images averages 0.4 eV (25%). No higher charge has one, so those are the least sure. ", "notes": ["With the defect in charge +1, Si126 lies 1.8 Å from its own site in the clean stack.", "The Fermi levels given are this cell's. With the changes of HSE06's energies in a cell of twice the area, another charge is the lowest over 13% of the gap.", "An unpaired electron splits the lines of the atoms that it lies on, and the values are of the mean.", "A hole and its periodic images can pull an empty level under the filled ones, and the lowest state then has electrons in that level, which sudden photoemission need not put there. Where that happened or was likely, or the run didn't settle, the value is instead that of the state which direct minimisation reaches from the ground state's orbitals, with no empty bands, of which VASP warns. That is so in r²SCAN for Si126 in charge +1 and Si133 in charge +1.", "No value is given where the hole pulls an empty level under the filled ones, and draws electrons into it, which sudden photoemission need not do. That is so in PBEsol for Si126 in charge +1 and Si133 in charge +1, and in r²SCAN and PBEsol for Si126 in charge 0.", "No value is given where the far atoms' levels don't move as a lone hole would move them, so that its images can't be removed. That is so in PBEsol for O168 in charge +1.", "No value is given where it wasn't run, as r²SCAN's hole had drawn electrons into an empty level. That is so in HSE06 for Si126 in charge 0."], "conventions": "A shift is positive where the binding energy is higher, and counts from a layer's mean line in the clean stack: Si 2p from that of the Si₀.₇₅Ge₀.₂₅ and O 1s from that of the amorphous SiO₂. A mean line is that of the layer's regular inner atoms, with their mean initial state and the mean screening of up to three of them. A shift's initial-state part is that of the core's Kohn–Sham level in the ground state, and its final-state part is the rest, which comes from how the hole is screened. Each binding energy is calculated as a difference from the same line in a gas, and put on an absolute scale by the measured Si 2p at 107.3 eV in SiH₄ (as given in Ozaki, arXiv:1607.05544, 2016) and O 1s at 539.9 eV in H₂O (as given in Huang, J. Chem. Theory Comput., 20, 7990, 2024). A shift uses no measured value. The valence edge of Si₀.₇₅Ge₀.₂₅ is its bulk's, at the layer's middle in the clean stack, in each functional's own bands, and a crystal's includes spin–orbit coupling. Its distance from this cell's last filled level is our DFT code's, with r²SCAN's for PBEsol. A measurement from the Fermi level is higher by that level's height over the edge. An IAO charge is an atom's charge in our DFT code's intrinsic atomic orbitals, in HSE06, without the hole. Atoms keep their numbers in the clean stack. A depth counts from the plane that divides two layers, which an interface's own atoms can lie on either side of. Both interfaces are strained Si₀.₇₅Ge₀.₂₅(110) under SiO₂. Added atoms follow the last. A change is an atom's binding energy with the defect, less its own in the clean stack. Places in Å count from the defect's centre, with z across the layers. A size check is what a cell of twice the area, relaxed again, would add to a line's initial-state part, going by the potential at that atom in our DFT code's HSE06. The values don't include it.", "mean_lines_of_the_clean_stack": [{"line": "Si 2p", "layer": "Si₀.₇₅Ge₀.₂₅", "inner_atoms": 54, "of_which_a_hole_counts_in_the_mean": 1, "shift_eV": "the zero", "Si 2p binding energy from the valence edge of Si₀.₇₅Ge₀.₂₅, eV": {"HSE06": 99.41, "r²SCAN": 99.53, "PBEsol": 99.83}, "standard_deviation_of_their_initial_state_shifts_in_PBEsol_eV": 0.06, "slope_of_the_layer's_initial_state_shifts_along_z_in_PBEsol_eV_per_nm": 0.01, "part of the line that is screening by the other layers, in the continuum model, eV": 0.02}, {"line": "Si 2p", "layer": "amorphous SiO₂", "inner_atoms": 17, "of_which_a_hole_counts_in_the_mean": 3, "shift_eV": {"HSE06": 3.91, "r²SCAN": 4.02, "PBEsol": 3.64}, "Si 2p binding energy from the valence edge of Si₀.₇₅Ge₀.₂₅, eV": {"HSE06": 103.31, "r²SCAN": 103.55, "PBEsol": 103.47}, "standard_deviation_of_their_initial_state_shifts_in_PBEsol_eV": 0.13, "slope_of_the_layer's_initial_state_shifts_along_z_in_PBEsol_eV_per_nm": 0.03, "part of the line that is screening by the other layers, in the continuum model, eV": -0.26}, {"line": "O 1s", "layer": "amorphous SiO₂", "inner_atoms": 34, "of_which_a_hole_counts_in_the_mean": 3, "shift_eV": "the zero", "O 1s binding energy from the valence edge of Si₀.₇₅Ge₀.₂₅, eV": {"HSE06": 532.33, "r²SCAN": 532.63, "PBEsol": 532.78}, "standard_deviation_of_their_initial_state_shifts_in_PBEsol_eV": 0.12, "slope_of_the_layer's_initial_state_shifts_along_z_in_PBEsol_eV_per_nm": 0.03, "part of the line that is screening by the other layers, in the continuum model, eV": -0.22}], "the_same_atoms_in_the_clean_stack": [{"atom": "Si126", "place": "4.3 Å into the amorphous SiO₂ from interface 2", "bonds_angstrom": {"H127": 1.462, "O208": 1.597, "O172": 1.614, "O204": 1.63}, "iao_charge": 1.58, "Si 2p shift, eV": {"HSE06": 3.11, "r²SCAN": 3.22, "PBEsol": 2.89}, "parts_of_PBEsol's_shift_eV": {"initial_state": 0.61, "final_state": 2.28}}, {"atom": "O168", "place": "3.6 Å into the amorphous SiO₂ from interface 2", "bonds_angstrom": {"Si153": 1.609, "Si133": 1.612}, "bond_angles_degrees": [142], "iao_charge": -0.91, "O 1s shift, eV": {"HSE06": -0.15, "r²SCAN": -0.15, "PBEsol": -0.15}, "parts_of_PBEsol's_shift_eV": {"initial_state": -0.02, "final_state": -0.13}}, {"atom": "Si133", "place": "5.0 Å into the amorphous SiO₂ from interface 2", "bonds_angstrom": {"O168": 1.612, "O214": 1.615, "O224": 1.621, "O225": 1.634}, "iao_charge": 1.84, "Si 2p shift, eV": {"HSE06": 3.96, "r²SCAN": 4.06, "PBEsol": 3.68}, "parts_of_PBEsol's_shift_eV": {"initial_state": 1.4, "final_state": 2.28}}], "with_the_defect": [{"charge": "+1", "net_spin_moment_mu_B": 0, "Fermi levels at which our DFT code's HSE06 has it lowest of the charges that stayed at the defect, in eV over the valence edge of Si₀.₇₅Ge₀.₂₅ where that layer comes nearest, in a gap of 0.9 eV": [0.0, 0.57], "place": "4.0 Å into the amorphous SiO₂ from interface 2", "new_bonds_angstrom": {"Si126–O168": 1.81}, "atoms_with_a_hole": [{"atom": "Si126", "which": "0.0 Å from the defect's centre", "place": "4.0 Å into the amorphous SiO₂ from interface 2", "bonds_angstrom": {"O208": 1.567, "O204": 1.585, "O172": 1.593, "O168": 1.815}, "iao_charge": 1.84, "Si 2p shift, eV": {"HSE06": 5.21, "r²SCAN": 5.3}, "change_eV": {"HSE06": 2.1, "r²SCAN": 2.08}, "size_check_eV": 0.05}, {"atom": "O168", "which": "1.8 Å from the defect's centre", "place": "3.7 Å into the amorphous SiO₂ from interface 2", "bonds_angstrom": {"Si153": 1.768, "Si133": 1.81, "Si126": 1.815}, "bond_angles_degrees": [118, 118, 124], "iao_charge": -0.83, "O 1s shift, eV": {"HSE06": 2.69, "r²SCAN": 2.62}, "change_eV": {"HSE06": 2.84, "r²SCAN": 2.77}, "size_check_eV": 0.04}, {"atom": "Si133", "which": "3.1 Å from the defect's centre", "place": "5.0 Å into the amorphous SiO₂ from interface 2", "bonds_angstrom": {"O214": 1.59, "O224": 1.6, "O225": 1.601, "O168": 1.81}, "iao_charge": 1.83, "Si 2p shift, eV": {"HSE06": 5.42, "r²SCAN": 5.52}, "change_eV": {"HSE06": 1.47, "r²SCAN": 1.46}, "size_check_eV": 0.08}], "near_atoms_angstrom": {"Si126": [0.0, 0.0, 0.0], "O208": [-1.55, 0.16, -0.15], "O204": [0.7, 0.33, -1.38], "O172": [0.4, 0.97, 1.19], "O168": [0.54, -1.71, 0.29], "Si139": [0.1, 0.41, -2.9], "Si143": [1.81, 1.35, 1.9], "Si153": [0.03, -2.5, 1.79], "O217": [-1.46, -1.94, 1.88], "O199": [2.69, 0.05, 1.54], "Si133": [1.48, -2.54, -1.01], "Si147": [-3.13, -0.07, 0.08], "O224": [0.56, -2.3, -2.3], "O210": [-1.33, -0.36, -3.0], "O225": [2.91, -1.81, -0.96], "O203": [-3.37, -1.54, -0.48], "O169": [-3.39, -0.14, 1.67]}, "PBEsol's initial-state changes of the near atoms' lines, with no hole, eV": {"Si126 2p": 2.05, "O208 1s": 0.93, "O204 1s": 1.1, "O172 1s": 1.04, "O168 1s": 3.13, "Si139 2p": 0.8, "Si143 2p": 0.64, "Si153 2p": 1.31, "O217 1s": 0.88, "O199 1s": 0.47, "Si133 2p": 1.47, "Si147 2p": 0.56, "O224 1s": 0.98, "O210 1s": 0.69, "O225 1s": 0.78, "O203 1s": 0.33, "O169 1s": 0.52}}, {"charge": "0", "net_spin_moment_mu_B": 1, "hirshfeld_spins_in_dft's_HSE06": {"Si126": 0.69}, "Fermi levels at which our DFT code's HSE06 has it lowest of the charges that stayed at the defect, in eV over the valence edge of Si₀.₇₅Ge₀.₂₅ where that layer comes nearest, in a gap of 0.9 eV": [0.57, 0.9], "place": "4.3 Å into the amorphous SiO₂ from interface 2", "atoms_with_a_hole": [{"atom": "Si126", "which": "0.0 Å from the defect's centre", "place": "4.3 Å into the amorphous SiO₂ from interface 2", "bonds_angstrom": {"O208": 1.603, "O172": 1.621, "O204": 1.639}, "bond_angles_degrees": [106, 107, 110], "iao_charge": 1.41, "size_check_eV": 0.0}, {"atom": "O168", "which": "4.1 Å from the defect's centre", "place": "3.6 Å into the amorphous SiO₂ from interface 2", "bonds_angstrom": {"Si153": 1.609, "Si133": 1.612}, "bond_angles_degrees": [142], "iao_charge": -0.91, "O 1s shift, eV": {"HSE06": -0.15, "r²SCAN": -0.15, "PBEsol": -0.15}, "parts_of_PBEsol's_shift_eV": {"initial_state": -0.02, "final_state": -0.13}, "change_eV": {"HSE06": 0.0, "r²SCAN": 0.0, "PBEsol": 0.0}, "parts_of_PBEsol's_change_eV": {"initial_state": 0.0, "final_state": 0.0}, "size_check_eV": 0.0}, {"atom": "Si133", "which": "4.9 Å from the defect's centre", "place": "5.0 Å into the amorphous SiO₂ from interface 2", "bonds_angstrom": {"O168": 1.612, "O214": 1.615, "O224": 1.622, "O225": 1.634}, "iao_charge": 1.84, "Si 2p shift, eV": {"HSE06": 3.95, "r²SCAN": 4.06, "PBEsol": 3.68}, "parts_of_PBEsol's_shift_eV": {"initial_state": 1.4, "final_state": 2.28}, "change_eV": {"HSE06": 0.0, "r²SCAN": 0.0, "PBEsol": 0.0}, "parts_of_PBEsol's_change_eV": {"initial_state": 0.0, "final_state": 0.0}, "size_check_eV": 0.0}], "near_atoms_angstrom": {"Si126": [0.0, 0.0, 0.0], "O208": [-1.46, -0.63, 0.21], "O172": [0.71, 0.0, 1.46], "O204": [0.82, -0.99, -1.01], "Si139": [0.45, -1.2, -2.57], "Si143": [2.15, -0.07, 2.12], "Si147": [-2.71, -1.62, 0.3], "O194": [0.23, 0.26, -3.2], "O210": [-0.95, -1.99, -2.74], "O212": [3.09, 1.14, 1.59], "O199": [2.9, -1.46, 1.75], "O164": [1.35, 3.45, 0.66], "O203": [-2.42, -3.05, -0.4], "O169": [-2.92, -2.01, 1.86], "O215": [-3.9, -0.86, -0.48], "O168": [1.34, -3.87, 0.66], "O196": [-3.03, 2.16, 1.86], "Si133": [2.02, -4.43, -0.7]}, "PBEsol's initial-state changes of the near atoms' lines, with no hole, eV": {"Si126 2p": 0.32, "O208 1s": 0.09, "O172 1s": 0.11, "O204 1s": 0.13, "Si139 2p": 0.03, "Si143 2p": 0.02, "Si147 2p": 0.03, "O194 1s": 0.02, "O210 1s": 0.01, "O212 1s": 0.01, "O199 1s": 0.01, "O164 1s": 0.0, "O203 1s": 0.01, "O169 1s": 0.01, "O215 1s": 0.01, "O168 1s": 0.0, "O196 1s": -0.01}}], "agreement_of_the_functionals_on_the_changes": {"margin": 0.1, "all methods": {"on_each_atom's_sign": {"agree": 3, "disagree": 0, "too_close_to_tell": 2}, "on_each_pair's_order": {"agree": 9, "disagree": 0, "too_close_to_tell": 1}}, "r²SCAN against HSE06": {"on_each_atom's_sign": {"agree": 3, "disagree": 0, "too_close_to_tell": 2}, "on_each_pair's_order": {"agree": 9, "disagree": 0, "too_close_to_tell": 1}, "mean_difference": -0.02, "mean_absolute_difference_as_percent_of_the_mean_size": 1.6, "mean_absolute_difference_in_changes_between_atoms_as_percent_of_their_mean_size": 2.1}, "PBEsol against HSE06": {"on_each_atom's_sign": {"agree": 0, "disagree": 0, "too_close_to_tell": 2}, "on_each_pair's_order": {"agree": 0, "disagree": 0, "too_close_to_tell": 1}, "mean_difference": 0.0, "mean_absolute_difference_as_percent_of_the_mean_size": null, "mean_absolute_difference_in_changes_between_atoms_as_percent_of_their_mean_size": null}}, "median minutes for one hole on 32 CPUs, with each functional starting from the last one's orbitals": {"PBEsol": 4.0, "r²SCAN": 5.7, "HSE06": 23.9}, "run_times": ["single points of the ground state in VASP, in PBEsol, then r²SCAN, then HSE06, 3 runs (230 to 231 atoms): 2,427 to 6,035 s each on 32 vCPUs (AMD EPYC, Intel Xeon).", "single points with a core hole in VASP, in PBEsol, then r²SCAN, then HSE06, 15 runs (230 to 231 atoms): 1,479 to 4,302 s each on 32 vCPUs (AMD EPYC, Intel Xeon).", "single points with a core hole and no empty bands in VASP, from PBEsol's ground state, in PBEsol, then r²SCAN, 2 runs (230 atoms): 671 to 1,044 s each on 32 vCPUs (AMD EPYC).", "single points with a core hole in VASP, in PBEsol, then r²SCAN (230 atoms): 2,408 s on 32 vCPUs (AMD EPYC)."]}